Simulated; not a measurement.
{"material": "ZrRu₂ on GaN(000-1)", "family": "contacts to nitride semiconductors", "design": {"semiconductor": "GaN", "face": "(000-1)", "contact": "ZrRu2"}, "name": "ZrRu₂ on GaN(000-1)", "semiconductor": "GaN", "semiconductor_face": "(000-1)", "contact": "ZrRu2", "contact_structure": "relaxed from COD 1539261", "contact_space_group": "P6_3/mmc", "spin": "none, so any magnetic order is left out", "terminating_element": null, "segregated_element": null, "method": "Periodic cells of alternating semiconductor and contact, each with two interfaces and its own orientation of the contact, which takes the strain. The learned potential PET-MAD chose each cell's endings and arrangement. Our DFT code then relaxed all but the semiconductor's middle in r²SCAN (PAW, 480 eV). A barrier joins r²SCAN's Fermi level to the bulk's HSE06 band edges through the electrostatic potential in that middle, with spin–orbit coupling in the valence edge. It is the named face's, and the interface energy is the mean of that face's and the opposite one's. The interface energy is against the bulk semiconductor and the strained contact, whose strain energy is the learned potential's, at the chemical potentials given, which are in the middle of any range that is left free, and against the pure element for any added atoms. That with no reservoir has each cell at the potentials that favour it least, of those that the two crystals allow. A relaxation has settled once its forces are under 0.12 eV/Å and the next step promises under 0.03 eV, or once they are under 0.35 eV/Å and two steps have gained under 0.03 eV.", "check_against_measurements": {"summary": "This method failed its comparison with measurements on such contacts. Against published electron barriers of 13 contacts on GaN and AlN, it was 1.16 eV off (root mean square), though studies of n-type and p-type layers differ by more than that among themselves. Within one study, the difference between two contacts was 1.00 eV off, which is worse than the 0.42 eV of predicting none. AlGaN₂, BN, most compounds and interface energies are unchecked. That comparison came before the search was made to favour stoichiometric faces, and a rerun of most of its cases was still worse than predicting none. The calculated gaps of GaN and AlN are 3.15 and 5.61 eV, against a measured 3.43 (Liu et al., MRS Proceedings) and 6.02 (Physical Review B 82, 075208, 2010). So these values are this method's, and aren't known to be a real contact's.", "properties": {}}, "notes": ["on this polar face the barrier is rough, as the potential's slope in the semiconductor's middle is followed in a straight line to the face", "every interface is clean and at 0 K; the search lets the outer 3 to 4 Å of each crystal mix, which for a reactive metal can take up most or all of the contact, as that may be only 11 Å thick", "the search is short and can miss the lowest arrangement, and the barriers have no image lowering or band bending", "the k-mesh is shifted to leave out the zone's centre, so states at a band's very edge aren't sampled; a negative barrier means that the Fermi level lies in the band, and its size is rough", "VASP supplied the band edges' small steps from the k-mesh to the true extrema, and the spin–orbit shift", "in choosing the cells, any more or less N than a stoichiometric face has was priced at whichever end of the semiconductor's range of chemical potentials favours it least", "the search could add or remove outer atoms, so the element that meets the contact needn't be the one that usually ends this face"], "caution": "Some of these results are doubtful; see the notes after them.", "electron_barrier_eV": 0.57, "hole_barrier_eV": 2.59, "hse06_band_gap_eV": 3.15, "interface_energy_J_per_m2": 0.99, "interface_energy_with_no_reservoir_J_per_m2": 2.15, "values_are": "means over the cells", "cells_without_a_result": 0, "barrier_standard_error_eV": 0.27, "barrier_standard_error_is": "from the 0.27 eV by which such a contact's cells usually scatter", "chemical_potentials_against_the_elements_eV": {"Ga": -0.65, "N": -0.65, "Zr": -0.61, "Ru": -0.3}, "cells": [{"contact_face": "(0001)", "contact_strains_percent": [-5.2, -5.2], "area_angstrom2": 61.6, "formula": "Ga55N63Ru38Zr25", "electron_barrier_eV": 0.57, "hole_barrier_eV": 2.59, "interface_energy_J_per_m2": 0.99, "rough_electron_barrier_at_the_opposite_face_eV": 0.9, "depth_of_the_deepest_atom_whose_bonding_differs_from_the_bulks_angstrom": 5.3, "k_mesh": [4, 4, 1], "largest_force_eV_per_angstrom": 0.068, "relaxation_settled": true, "thickest_mixed_layer_angstrom": 1.6, "contact_atoms": 63, "contact_atoms_over_3.6_angstrom_from_the_semiconductors": 41, "structure_from_the_learned_potential": {"lattice_angstrom": [[6.377, 5.523, 0.0], [-7.971, 2.761, 0.0], [4.076, -0.028, 38.465]], "species": ["Ru", "Ru", "Ru", "Ru", "Ru", "Ru", "Ru", "Ru", "Ru", "Zr", "Zr", "Ru", "Zr", "Ru", "Ru", "Zr", "Zr", "N", "N", "N", "N", "N", "N", "N", "Zr", "Zr", "Zr", "Ga", "N", "Ga", "Ga", "N", "N", "N", "N", "N", "N", "Ga", "Ga", "Ga", "Ga", "Ga", "Ga", "Ga", "Ga", "Ga", "Ga", "Ga", "N", "N", "N", "N", "N", "N", "N", "Ga", "Ga", "Ga", "Ga", "Ga", "Ga", "Ga", "N", "N", "N", "N", "N", "N", "N", "Ga", "Ga", "Ga", "Ga", "Ga", "Ga", "Ga", "N", "N", "N", "N", "N", "N", "N", "Ga", "Ga", "Ga", "Ga", "Ga", "Ga", "Ga", "N", "N", "N", "N", "N", "N", "N", "Ga", "Ga", "Ga", "Ga", "Ga", "Ga", "Ga", "N", "N", "N", "N", "N", "N", "N", "Ga", "Ga", "Ga", "Ga", "Ga", "Ga", "Ga", "N", "N", "N", "N", "N", "N", "N", "Ga", "Ga", "Ga", "Ga", "Ga", "Ga", "N", "N", "N", "N", "N", "N", "N", "Zr", "Zr", "Ru", "Zr", "Ru", "Zr", "Zr", "Ru", "Ru", "Ru", "Ru", "Ru", "Ru", "Ru", "Ru", "Ru", "Zr", "Zr", "Zr", "Ru", "Ru", "Ru", "Zr", "Zr", "Zr", "Ru", "Ru", "Ru", "Ru", "Ru", "Ru", "Ru", "Ru", "Ru", "Zr", "Zr", "Zr", "Ru", "Ru", "Ru", "Zr", "Zr", "Zr"], "cartesian_positions_angstrom": [[-3.68, 6.99, -15.359], [-0.35, 3.306, -14.89], [-1.233, 0.972, -14.927], [-2.719, 2.818, -14.608], [-5.195, 2.492, -14.61], [0.473, 5.628, -14.582], [-1.197, 7.346, -14.823], [-4.189, 4.804, -14.369], [2.07, 3.672, -14.539], [2.916, 5.999, -13.037], [0.614, 1.423, -12.871], [-2.873, 7.221, -12.884], [-1.849, 4.482, -12.427], [0.72, 4.206, -12.4], [-4.068, 3.185, -12.276], [-4.926, 5.627, -11.647], [0.23, 7.112, -11.883], [-0.531, 2.762, -11.705], [-5.847, 3.712, -11.21], [-1.654, 8.107, -11.599], [2.41, 7.041, -11.082], [3.881, 4.803, -11.027], [-3.252, 4.727, -10.625], [-0.247, 5.377, -10.68], [-1.626, 1.436, -10.632], [1.987, 5.22, -10.158], [-2.346, 6.658, -10.209], [-6.452, 3.946, -9.31], [1.592, 3.217, -9.271], [-3.365, 4.022, -8.758], [-0.304, 4.146, -9.022], [-1.777, 2.937, -8.999], [6.05, 5.932, -8.994], [-4.999, 3.172, -8.052], [-3.269, 5.771, -7.688], [3.074, 5.743, -7.634], [-0.15, 5.738, -7.666], [2.736, 3.591, -7.673], [-1.51, 1.483, -7.703], [1.462, 6.826, -7.832], [-1.707, 7.165, -7.539], [-4.816, 2.864, -5.474], [-3.187, 5.53, -5.582], [-1.527, 2.663, -5.562], [-0.039, 5.47, -5.589], [-0.005, -0.035, -5.452], [1.626, 2.825, -5.638], [3.191, 5.551, -5.518], [-6.394, 3.735, -4.894], [3.24, 3.721, -4.854], [-3.165, 3.672, -4.98], [-1.586, 6.352, -4.839], [-1.605, 0.865, -4.795], [0.01, 3.673, -4.904], [1.555, 6.49, -4.995], [-6.377, 3.682, -2.917], [3.188, 3.682, -2.917], [-3.188, 3.682, -2.917], [-1.594, 6.443, -2.917], [-1.594, 0.92, -2.917], [0.0, 3.682, -2.917], [1.594, 6.443, -2.917], [-4.783, 2.761, -2.277], [-3.188, 5.522, -2.277], [-1.594, 2.761, -2.277], [0.0, 5.522, -2.277], [0.0, 0.0, -2.277], [1.594, 2.761, -2.277], [3.188, 5.522, -2.277], [-4.783, 2.761, -0.32], [-3.188, 5.522, -0.32], [-1.594, 2.761, -0.32], [0.0, 5.522, -0.32], [0.0, 0.0, -0.32], [1.594, 2.761, -0.32], [3.188, 5.522, -0.32], [-6.377, 3.682, 0.32], [3.188, 3.682, 0.32], [-3.188, 3.682, 0.32], [-1.594, 6.443, 0.32], [-1.594, 0.92, 0.32], [0.0, 3.682, 0.32], [1.594, 6.443, 0.32], [-6.377, 3.682, 2.277], [3.188, 3.682, 2.277], [-3.188, 3.682, 2.277], [-1.594, 6.443, 2.277], [-1.594, 0.92, 2.277], [0.0, 3.682, 2.277], [1.594, 6.443, 2.277], [-4.783, 2.761, 2.917], [-3.188, 5.522, 2.917], [-1.594, 2.761, 2.917], [0.0, 5.522, 2.917], [0.0, 0.0, 2.917], [1.594, 2.761, 2.917], [3.188, 5.522, 2.917], [-4.781, 2.756, 4.855], [-3.179, 5.525, 4.857], [-1.589, 2.768, 4.856], [0.006, 5.529, 4.864], [-0.002, -0.005, 4.852], [1.587, 2.77, 4.864], [3.185, 5.533, 4.86], [-6.381, 3.675, 5.491], [3.196, 3.686, 5.49], [-3.19, 3.68, 5.505], [-1.585, 6.446, 5.534], [-1.589, 0.924, 5.509], [-0.011, 3.696, 5.536], [1.592, 6.447, 5.547], [-6.382, 3.665, 7.405], [3.209, 3.688, 7.411], [-1.594, 0.93, 7.434], [-3.188, 3.673, 7.429], [-1.556, 6.437, 7.47], [-0.035, 3.725, 7.483], [1.581, 6.445, 7.497], [1.592, 2.754, 7.988], [0.004, 5.544, 8.25], [3.206, 5.518, 8.092], [-3.168, 5.516, 8.07], [6.373, 5.53, 8.133], [-4.79, 2.796, 8.123], [-1.624, 2.746, 8.139], [1.53, 2.721, 9.853], [3.231, 5.486, 10.008], [-3.176, 5.515, 9.974], [6.344, 5.542, 10.049], [-4.778, 2.855, 10.048], [-1.658, 2.728, 10.089], [3.17, 3.63, 10.575], [-0.01, 3.544, 10.551], [-6.398, 3.706, 10.802], [1.848, 6.617, 10.753], [-1.606, 0.884, 10.89], [-3.203, 3.746, 10.875], [-1.785, 6.518, 10.946], [0.064, 5.6, 10.531], [-5.255, 5.115, 12.305], [4.518, 4.468, 12.414], [-3.287, 1.681, 12.521], [0.07, 3.47, 12.592], [0.181, 0.717, 12.89], [-2.235, 4.762, 12.919], [2.069, 4.95, 13.553], [-4.596, 3.587, 14.476], [-1.692, 6.873, 14.594], [0.827, 6.984, 14.526], [-1.328, 2.512, 14.671], [1.298, 2.581, 14.724], [4.316, 5.805, 14.717], [-4.157, 6.064, 14.696], [-0.182, 4.768, 14.845], [-7.311, 3.316, 16.158], [2.18, 5.115, 16.263], [-2.593, 4.322, 16.249], [0.037, 3.281, 16.995], [-4.631, 2.357, 16.824], [-3.111, 7.044, 16.921], [-1.991, 1.483, 17.574], [-0.477, 6.097, 17.516], [-5.267, 5.178, 17.542], [0.358, 1.926, 19.381], [1.963, 6.524, 19.072], [-2.838, 5.626, 19.174], [-2.013, 7.976, 19.183], [1.162, 4.252, 19.2], [-3.593, 3.364, 19.044], [-6.026, 2.883, 18.982], [3.521, 4.703, 19.242], [-1.263, 3.796, 19.244], [-2.13, 1.488, 20.815], [-0.444, 6.12, 20.718], [-5.212, 5.113, 20.811], [0.035, 3.377, 21.574], [-4.626, 2.448, 21.262], [-3.09, 7.009, 21.477], [-7.555, 3.375, 22.133], [2.164, 5.065, 22.207], [-2.541, 4.232, 22.241]]}, "structure_relaxed_in_r2scan": {"lattice_angstrom": [[6.377, 5.523, 0.0], [-7.971, 2.761, 0.0], [4.047, -0.081, 38.51]], "species": ["Ru", "Ru", "Ru", "Ru", "Ru", "Ru", "Ru", "Ru", "Ru", "Zr", "Zr", "Ru", "Zr", "Ru", "Ru", "Zr", "Zr", "N", "N", "N", "N", "N", "N", "N", "Zr", "Zr", "Zr", "Ga", "N", "Ga", "Ga", "N", "N", "N", "N", "N", "N", "Ga", "Ga", "Ga", "Ga", "Ga", "Ga", "Ga", "Ga", "Ga", "Ga", "Ga", "N", "N", "N", "N", "N", "N", "N", "Ga", "Ga", "Ga", "Ga", "Ga", "Ga", "Ga", "N", "N", "N", "N", "N", "N", "N", "Ga", "Ga", "Ga", "Ga", "Ga", "Ga", "Ga", "N", "N", "N", "N", "N", "N", "N", "Ga", "Ga", "Ga", "Ga", "Ga", "Ga", "Ga", "N", "N", "N", "N", "N", "N", "N", "Ga", "Ga", "Ga", "Ga", "Ga", "Ga", "Ga", "N", "N", "N", "N", "N", "N", "N", "Ga", "Ga", "Ga", "Ga", "Ga", "Ga", "Ga", "N", "N", "N", "N", "N", "N", "N", "Ga", "Ga", "Ga", "Ga", "Ga", "Ga", "N", "N", "N", "N", "N", "N", "N", "Zr", "Zr", "Ru", "Zr", "Ru", "Zr", "Zr", "Ru", "Ru", "Ru", "Ru", "Ru", "Ru", "Ru", "Ru", "Ru", "Zr", "Zr", "Zr", "Ru", "Ru", "Ru", "Zr", "Zr", "Zr", "Ru", "Ru", "Ru", "Ru", "Ru", "Ru", "Ru", "Ru", "Ru", "Zr", "Zr", "Zr", "Ru", "Ru", "Ru", "Zr", "Zr", "Zr"], "cartesian_positions_angstrom": [[-3.897, 6.948, -15.378], [-0.541, 3.23, -14.922], [-1.405, 0.935, -14.919], [-2.894, 2.792, -14.611], [-5.398, 2.415, -14.604], [0.353, 5.588, -14.606], [-1.385, 7.27, -14.828], [-4.403, 4.74, -14.358], [1.873, 3.567, -14.497], [2.749, 5.977, -13.073], [0.476, 1.369, -12.851], [-3.02, 7.235, -12.87], [-2.01, 4.45, -12.417], [0.588, 4.213, -12.417], [-4.234, 3.194, -12.284], [-5.091, 5.605, -11.545], [0.082, 7.12, -11.815], [-0.708, 2.71, -11.781], [-6.0, 3.686, -11.121], [-1.803, 8.087, -11.56], [2.326, 7.01, -11.104], [3.743, 4.737, -10.939], [-3.366, 4.665, -10.614], [-0.413, 5.405, -10.604], [-1.753, 1.369, -10.645], [1.782, 5.225, -10.182], [-2.494, 6.616, -10.163], [-6.53, 3.916, -9.216], [1.535, 3.207, -9.246], [-3.415, 3.975, -8.745], [-0.385, 4.107, -8.932], [-1.839, 2.872, -9.019], [5.999, 5.864, -8.936], [-5.006, 3.123, -7.911], [-3.277, 5.763, -7.717], [3.09, 5.71, -7.524], [-0.173, 5.693, -7.606], [2.727, 3.616, -7.683], [-1.57, 1.44, -7.697], [1.475, 6.744, -7.892], [-1.69, 7.123, -7.529], [-4.828, 2.881, -5.573], [-3.191, 5.531, -5.572], [-1.53, 2.668, -5.575], [-0.035, 5.478, -5.56], [-0.005, -0.028, -5.458], [1.63, 2.824, -5.623], [3.183, 5.56, -5.495], [-6.393, 3.736, -4.886], [3.239, 3.721, -4.835], [-3.174, 3.673, -4.972], [-1.593, 6.359, -4.821], [-1.602, 0.872, -4.782], [0.011, 3.672, -4.886], [1.551, 6.504, -4.964], [-6.377, 3.682, -2.917], [3.188, 3.682, -2.917], [-3.188, 3.682, -2.917], [-1.594, 6.443, -2.917], [-1.594, 0.92, -2.917], [0.0, 3.682, -2.917], [1.594, 6.443, -2.917], [-4.783, 2.761, -2.277], [-3.188, 5.522, -2.277], [-1.594, 2.761, -2.277], [0.0, 5.522, -2.277], [0.0, 0.0, -2.277], [1.594, 2.761, -2.277], [3.188, 5.522, -2.277], [-4.783, 2.761, -0.32], [-3.188, 5.522, -0.32], [-1.594, 2.761, -0.32], [0.0, 5.522, -0.32], [0.0, 0.0, -0.32], [1.594, 2.761, -0.32], [3.188, 5.522, -0.32], [-6.377, 3.682, 0.32], [3.188, 3.682, 0.32], [-3.188, 3.682, 0.32], [-1.594, 6.443, 0.32], [-1.594, 0.92, 0.32], [0.0, 3.682, 0.32], [1.594, 6.443, 0.32], [-6.377, 3.682, 2.277], [3.188, 3.682, 2.277], [-3.188, 3.682, 2.277], [-1.594, 6.443, 2.277], [-1.594, 0.92, 2.277], [0.0, 3.682, 2.277], [1.594, 6.443, 2.277], [-4.783, 2.761, 2.917], [-3.188, 5.522, 2.917], [-1.594, 2.761, 2.917], [0.0, 5.522, 2.917], [0.0, 0.0, 2.917], [1.594, 2.761, 2.917], [3.188, 5.522, 2.917], [-4.78, 2.751, 4.866], [-3.18, 5.523, 4.865], [-1.591, 2.767, 4.865], [0.002, 5.528, 4.873], [-0.005, -0.01, 4.862], [1.582, 2.766, 4.872], [3.18, 5.53, 4.87], [-6.38, 3.672, 5.482], [3.192, 3.681, 5.483], [-3.19, 3.681, 5.501], [-1.589, 6.444, 5.526], [-1.593, 0.923, 5.496], [-0.012, 3.694, 5.525], [1.59, 6.444, 5.538], [-6.381, 3.663, 7.412], [3.213, 3.682, 7.415], [-1.597, 0.932, 7.433], [-3.188, 3.671, 7.444], [-1.541, 6.417, 7.496], [-0.038, 3.75, 7.498], [1.551, 6.43, 7.524], [1.592, 2.758, 7.972], [0.002, 5.536, 8.253], [3.201, 5.513, 8.062], [-3.173, 5.514, 8.078], [6.369, 5.527, 8.095], [-4.79, 2.79, 8.108], [-1.618, 2.746, 8.12], [1.51, 2.736, 9.839], [3.227, 5.468, 9.981], [-3.174, 5.508, 10.01], [6.34, 5.536, 10.014], [-4.781, 2.847, 10.053], [-1.645, 2.72, 10.092], [3.154, 3.62, 10.6], [-0.012, 3.54, 10.602], [-6.41, 3.701, 10.758], [1.841, 6.595, 10.712], [-1.615, 0.878, 10.828], [-3.179, 3.726, 10.838], [-1.809, 6.567, 10.948], [0.053, 5.565, 10.926], [-5.531, 5.129, 12.351], [4.339, 4.276, 12.475], [-3.36, 1.495, 12.512], [-0.085, 3.305, 12.698], [0.05, 0.488, 12.864], [-2.515, 4.533, 12.999], [1.877, 4.917, 13.615], [-4.747, 3.468, 14.416], [-1.902, 6.722, 14.652], [0.586, 6.913, 14.513], [-1.529, 2.383, 14.697], [1.148, 2.47, 14.844], [4.161, 5.69, 14.765], [-4.378, 5.94, 14.775], [-0.381, 4.665, 14.875], [-7.492, 3.194, 16.176], [2.004, 5.022, 16.259], [-2.78, 4.204, 16.269], [-0.189, 3.162, 17.062], [-4.774, 2.265, 16.824], [-3.266, 6.948, 16.99], [-2.196, 1.366, 17.633], [-0.637, 5.992, 17.556], [-5.459, 5.085, 17.591], [0.184, 1.815, 19.448], [1.756, 6.416, 19.092], [-3.02, 5.508, 19.207], [-2.197, 7.886, 19.265], [0.994, 4.148, 19.23], [-3.797, 3.275, 19.082], [-6.235, 2.775, 18.92], [3.334, 4.608, 19.277], [-1.459, 3.687, 19.273], [-2.329, 1.393, 20.85], [-0.632, 6.002, 20.754], [-5.416, 5.048, 20.834], [-0.175, 3.315, 21.603], [-4.815, 2.374, 21.285], [-3.271, 6.917, 21.509], [-7.738, 3.287, 22.202], [1.979, 4.995, 22.332], [-2.764, 4.106, 22.339]]}}], "notes_on_the_results": {"notes": ["in cell 1 the two interfaces together hold much more N than the semiconductor's formula gives, as the search could add and remove atoms; a real contact with less N to draw on could have another barrier", "in its cell the two crystals have mixed, so the interface isn't abrupt: the barrier there is that of the mixed layer found, and not of the contact's own crystal and face, and the interface energy includes the heat of that reaction, as far as this thin cell and short search let it go", "the search could add or remove atoms at the chemical potentials given, as if from a reservoir, and the interface energy includes what that gained; had the two crystals been their only source, with pure elements left over, the same cells would give 2.15 J/m², or less if those elements reacted in turn"]}, "run_times": ["structure search with the learned potential PET-MAD (181 atoms): 1,118 s on 16 vCPUs (AMD EPYC).", "r²SCAN relaxation in our DFT code (181 atoms): 604 s on 16 vCPUs (AMD EPYC).", "r²SCAN single point in our DFT code (181 atoms): 1,461 s on 16 vCPUs (AMD EPYC)."]}